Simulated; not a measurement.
{"formula": "C15H15NSe2", "space_group": "P-1", "property": "point defect", "of": {"defect": "N vacancy"}, "method": {"name": "r²SCAN+rVV10 supercell at one k-point, searched from several starting structures in PBEsol, corrected for its size, and set against HSE06's band edges", "program": "VASP 6.6.1, with our DFT code for the band edges and the permittivity, and pydefect 0.10.1 for the correction", "known_error": "Seven anion vacancies' levels were 0.6 eV from measured ones on average; formation energies were 0.5 eV off for Schottky and Frenkel pairs, nearly all in halides, and a like calculation of neutral oxygen vacancies was 0.8 eV off."}, "notes": ["Charges from +3 to −1 were calculated, in a supercell of 132 atoms whose images lie 10.2 Å apart. There, at one mean-value k-point, away from Γ, VASP relaxed 15 defect structures with PBEsol, and then, with r²SCAN+rVV10, the best at each charge that the defect held. A relaxation stops, often at its first step in the second functional, once it is predicted to gain under 4 meV more in the first or 8 meV in the second, and that gain is counted. One that runs out of steps may have up to 50 meV left. The size correction (after Kumagai and Oba) uses a static permittivity of 2.8 to 3.9 by axis.", "Only the nearest neighbours are listed, so longer bonds may be left out.", "The remaining notes are on the crystal's structure and ground state.", "In a crystal of molecules, the gap in r²SCAN+rVV10 was typically 35 to 45% narrower than by G₀W₀ in our tests."], "caution": "Some of these results are doubtful; see the notes after them.", "structure": {"cell": {"a": 8.255, "b": 8.909, "c": 9.431, "alpha": 100.81, "beta": 90.06, "gamma": 107.46}, "sites": [["C", "2i", 0.0309, 0.3075, 0.1074], ["C", "2i", 0.037, 0.25, 0.683], ["C", "2i", 0.1251, 0.7986, 0.4089], ["C", "2i", 0.1217, 0.14, 0.6998], ["C", "2i", 0.16, 0.2612, 0.1856], ["C", "2i", 0.1851, 0.4888, 0.3989], ["C", "2i", 0.2065, 0.1264, 0.1227], ["C", "2i", 0.2355, 0.349, 0.3225], ["C", "2i", 0.2478, 0.4597, 0.8199], ["C", "2i", 0.2799, 0.1973, 0.7749], ["C", "2i", 0.3037, 0.6325, 0.8963], ["C", "2i", 0.3242, 0.0767, 0.1917], ["C", "2i", 0.3453, 0.3595, 0.835], ["C", "2i", 0.3536, 0.2973, 0.3908], ["C", "2i", 0.398, 0.1625, 0.327], ["H", "2i", 0.0192, 0.2553, -0.0078], ["H", "2i", 0.05, 0.4705, 0.3788], ["H", "2i", 0.0568, 0.4372, 0.125], ["H", "2i", 0.0652, 0.0135, 0.6542], ["H", "2i", 0.1007, 0.7665, 0.5151], ["H", "2i", 0.1502, 0.0595, 0.0168], ["H", "2i", 0.1884, 0.9273, 0.4253], ["H", "2i", 0.2186, 0.5144, 0.5146], ["H", "2i", 0.2734, 0.6415, 1.0102], ["H", "2i", 0.3509, 0.1156, 0.7876], ["H", "2i", 0.3574, 0.9716, 0.1389], ["H", "2i", 0.4093, 0.3623, 0.4975], ["H", "2i", 0.4408, 0.6867, 0.8935], ["H", "2i", 0.469, 0.4074, 0.8931], ["H", "2i", 0.4893, 0.1259, 0.3842], ["N", "2i", 0.0992, 0.4052, 0.7436], ["Se", "2i", 0.1986, 0.7715, 0.8175], ["Se", "2i", 0.2927, 0.6931, 0.331]], "relaxed_in": "r²SCAN+rVV10", "starting_structure": "a measured one from the Crystallography Open Database"}, "values": {"stable_charges": null, "transition_levels": null, "formation_energy_with_fermi_level_at_valence_band_top_eV": null, "formation_energy_with_fermi_level_in_mid_gap_eV": null}, "ground_state": {"method": "r²SCAN+rVV10", "program": "our DFT code", "energy_above_hull_meV_per_atom": 176, "magnetic_order": "none"}, "notes_on_the_results": {"notes": ["The band edges are HSE06's, by our DFT code, 3.8 eV apart. Aligned by the mean electrostatic potential, HSE06's valence-band top lies 0.46 eV below r²SCAN+rVV10's, and its conduction-band bottom 0.43 eV above r²SCAN+rVV10's, whose gap is 2.92 eV with the supercell's settings. Unless it is said below, a deep level stays put while those edges move, so its depth changes by that edge's shift.", "The defect's levels aren't settled, since at a charge of +2 the whole cell rearranged. Started from the same rearrangement, the perfect supercell gains nothing that matters in PBEsol, so the rearrangement is the defect's own, and reaches too far for this cell.", "The study goes on without counting those runs of the defect, so none of the numbers below is settled. That leaves no calculated state at a charge of +2, though one there may be stable. It may lie far lower, so any formation energy below may be far too high, and any charge beyond those that were calculated is a guess. As the Fermi level rises through the gap, the defect's charge goes from 0 to −1. (0/−1) lies 2.07 eV above the valence-band top and 1.73 eV below the conduction-band bottom.", "At a charge of 0, with one unpaired electron and 67% of the atoms' spin on three C, one H atom nearby moves 1.4 Å, and then has 1 C at 1.09 Å, while 3 other H atoms move 0.7 to 1.1 Å, and two C have formed a bond of 1.50 Å. At a charge of −1, its 2 nearest C (at first 1.33 Å away) move about 0.25 Å inwards, and two C have formed a bond of 1.44 Å.", "Formation energy, not settled: 1.75 eV with the Fermi level in mid-gap (1.75 eV at the valence-band top and 0.03 eV at the conduction-band bottom), with a chemical potential, counted from the element at 0 K, of −0.49 eV for N, in equilibrium with elemental C, solid CH₄ from the Materials Project and solid NH₃ from the Materials Project. By these energies the crystal can't form from H₂ and N₂ at 1000 K and 1 bar (−0.71 eV for H and −1.03 eV for N), so, of the growths that its competing phases allow, the one that needs the least of those gases is taken, whether or not it is the best. These energies put the crystal 176 meV per atom above its competing phases of other formulas, so it is taken as level with them, which narrows the chemical potentials' range or fixes them.", "At a charge of −1 the defect can capture a hole from the valence-band top, which frees 2.07 eV. Its luminescence isn't settled, since its levels aren't, so these numbers are only for information. The atoms then move, by 5.7 amu^½ Å in mass-weighted distance, and give 0.27 eV to phonons, so the emission peaks at 1.80 eV. Of that relaxation, 0.03 eV is the correction for the cell's size, mostly for the ions' polarisation beyond it. The motion and its forces are only those within the cell. By the forces that set off that motion, the phonons' mean energy is 122 meV, and so the Huang–Rhys factor is 2.2. That makes the band 0.43 eV wide at half its height in the cold, and 0.43 eV at 300 K. The two states' parabolas cross 3.0 eV up, which is the classical barrier to capture without light. Any error in HSE06's gap passes into these energies.", "At a charge of +2 at least one starting structure didn't settle, or rearranged the whole cell, and is left out."]}, "run_times": {"this_property": ["Our DFT code, r²SCAN single point, 2 runs (66 atoms): 17 s (18 k-points) and 37 s (64 k-points) on 16 vCPUs (Intel Xeon).", "Our DFT code, r²SCAN single point with band energies, 3 runs (66 atoms): from 22 s (18 k-points, bands at 31 k-points) to 30 s (36 k-points, bands at 4 k-points) on 16 vCPUs, summing to 77 s.", "Our DFT code, HSE06 single point with band energies (66 atoms, 18 k-points, bands at 5 k-points): 11 min on 32 vCPUs (Intel Xeon).", "Our DFT code, r²SCAN DFPT Γ-point phonons, permittivity and Born charges with their ground state (66 atoms, 18 k-points, further k-points of its own for the field's response): 5.4 min on 16 vCPUs (Intel Xeon).", "pydefect, finite-size charge corrections, 16 runs: 2 to 3 s each on 4 vCPUs, summing to 39 s.", "Its runs, timed or not, include those on the perfect crystal, and any on an element, but not those behind its hull of competing phases."]}}